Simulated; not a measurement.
{"formula": "Sc3Br7Cl", "space_group": "Cm", "property": "magnetic ground state among collinear orders", "method": {"name": "r²SCAN+rVV10", "program": "dft", "known_error": "On oxides and halides that come out as metals without a U in our tests, it told rightly whether a magnet has a net moment or is an antiferromagnet in 25 of 44, and gave moments to 32 of 38 that have no magnetic order. Its competing phases and elements may have used any of our builds. Put on one zero, their energies agreed within 0.13 meV per atom in nine of ten, but about one magnetic run in fifty ended in another state."}, "notes": ["The moments are spins alone, and a site's is that within a sphere whose radius is about 0.4 of its atom's shortest bond.", "A label such as Sc1 counts that element's sites, in the structure's order.", "The polarisation is averaged over about 0.1 eV.", "Without a U, r²SCAN+rVV10 can turn an insulating oxide or halide with moments into a metal.", "r²SCAN+rVV10 can give a metal moments that are too large, or that the real one lacks, and can choose the wrong order."], "caution": "Some of these results are doubtful; see the notes after them.", "structure": {"cell": {"a": 13.114, "b": 7.582, "c": 9.049, "beta": 136.52}, "sites": [["Sc", "2a", 0, 0, 0], ["Sc", "4b", 0.2471, 0.2482, -0.0017], ["Br", "2a", 0.4504, 0, 0.2404], ["Br", "2a", 0.5462, 0, 0.7574], ["Br", "2a", 0.9604, 0, 0.257], ["Br", "4b", 0.206, 0.2466, 0.2448], ["Br", "4b", 0.292, 0.2544, 0.7556], ["Cl", "2a", 0.0497, 0, 0.7695]], "relaxed_in": "r²SCAN+rVV10", "starting_structure": "a calculated one from the Alexandria database"}, "values": {"magnetic_order": "ferromagnetic", "kind_of_order_is_decided_in_this_method": false, "net_moment_μB_per_formula_unit": 1.0, "magnetisation_T": 0.038, "site_moments_μB": {"Sc1": 0.23, "Sc2": 0.22}, "spin_polarisation_at_fermi_level_percent": 100, "whole_band_gap_of_the_insulating_spin_eV": 3.12, "list_of_orders": [{"order": "parallel spins", "energy_meV_per_magnetic_atom": 0}, {"order": "spins opposed in all of the Sc2–Sc2 pairs at 6.22 Å and none at 6.55 Å", "energy_meV_per_magnetic_atom": 0.2}, {"order": "no moments", "energy_meV_per_magnetic_atom": 16.2}, {"order": "spins opposed in all of the Sc2–Sc2 pairs at 6.22 Å and all at 6.55 Å (0.2 μB on only 2/3 of the Sc)", "energy_meV_per_magnetic_atom": 17.1}]}, "ground_state": {"method": "r²SCAN+rVV10", "program": "dft", "energy_above_hull_meV_per_atom": 19}, "notes_on_the_results": {"notes": ["By their coarse meshes of k-points, the list's energies can be several meV off.", "The magnetic order is undecided, since the lowest states are too close to rank with confidence. One of them has opposed spins and no net moment, and the values are for another.", "This is the lowest state found from 16 collinear starts. The list's distances and energies, per Sc, are from rougher runs with fewer k-points, on the structure relaxed from parallel spins. With the two compared states relaxed and with the full k-points, the best other state lies 0.1 meV per Sc higher.", "The ground state's Fermi level lies about 0.2 eV above a gap of about 2.6 eV, with 1 electron between them for every 11 atoms. It is a half-metal, with its gap in the minority spin."]}}